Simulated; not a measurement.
{"formula": "Nd2B5", "space_group": "C2/c", "property": "magnetic moments under pressure", "method": {"name": "r²SCAN, from cells of slightly less and more volume with the shape and atoms relaxed, at 0 K", "program": "our DFT code", "known_error": "In our tests of r²SCAN on three strongly magnetic metals, the net moment's fall with pressure was within 12% of the measured one in two of them, but three times too small in YFe₂, and in 29 crystals whose d ln m/d ln V was 1 or more, another meta-GGA found no magnetic order in half, and typically differed by a factor of two in the rest; none of those tests used our PAW files with 4f in the core."}, "notes": ["The remaining notes are on the crystal's structure and ground state.", "Nd is calculated as trivalent, with its 4f electrons held in the core, so their moment and levels are left out. Its PAW file is pslibrary's, regenerated with an added f projector that was set by agreement with VASP."], "caution": "The crystal's structure or ground state is in some doubt; see the notes after the results.", "structure": {"cell": {"a": 15.202, "b": 7.292, "c": 7.33, "beta": 109.47}, "sites": [["Nd", "8f", 0.1183, 0.0627, 0.2217], ["Nd", "8f", 0.1185, 0.4284, 0.5964], ["B", "8f", 0.0429, 0.2447, 0.8507], ["B", "8f", 0.1601, 0.2494, 0.9383], ["B", "8f", 0.2488, 0.2896, 0.1701], ["B", "8f", 0.2493, 0.3424, 0.4072], ["B", "8f", 0.2497, 0.4212, 0.9601]], "relaxed_in": "r²SCAN", "starting_structure": "a calculated one from the Materials Project"}, "values": {"log_moment_slope_with_log_volume": null, "hydrostatic_bulk_modulus_GPa": 119}, "ground_state": {"method": "r²SCAN", "program": "our DFT code", "energy_above_hull_meV_per_atom": 0, "magnetic_order_without_4f_moments": "ferromagnetic", "kind_of_order_is_decided_in_this_method": false}, "notes_on_the_results": {"notes": ["With 2% less and more volume (steps of 0.02 in ln V), and the shape and atoms relaxed, in the same magnetic order, the pressure changes by +2.48 and −2.27 GPa, which is a bulk modulus of 119 GPa. Each 1% of volume changes a by 0.42%, b by 0.31% and c by 0.32%, and the angles too.", "The moments are too weak for a slope, at 0.044 μB per atom. From the squeezed cell to the stretched one, the integral of the spin density's size is 0.041, 0.044 and 0.047 μB per atom.", "The remaining notes are on the crystal's structure and ground state.", "Learned potentials relaxed some other structures of this formula and put them higher, and DFT didn't calculate them, so one may still be lower.", "DFT often gives a metal weak moments, outside its 4f shells, that the real one lacks, so this one's may not be real. In the real crystal, ordered 4f spins can induce such weak moments, and set their order."]}, "run_times": {"this_property": ["Our DFT code, r²SCAN relaxation in a fixed cell, 7 runs (28 atoms, 245 k-points, spin-polarised): from 1.9 min (2 steps) to 4.4 min (4 steps) on 16 vCPUs (AMD EPYC), summing to 21 min."]}}